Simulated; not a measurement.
{"formula": "BaEuAg2Te2F2", "space_group": "P4mm", "property": "relaxed structure and formation energy", "method": {"name": "r²SCAN", "program": "dft", "known_error": "On compounds other than oxides and halides in our tests, it missed measured formation enthalpies by 0.06 eV per atom and volumes by 1.6% on average. Its competing phases and elements may have used any of our builds. Put on one zero, their energies agreed within 0.13 meV per atom in nine of ten, but about one magnetic run in fifty ended in another state."}, "notes": ["A learned potential took the relaxation's first steps, and DFT finished it. No distortion of lower symmetry was looked for, except any that an order of spins or orbitals brings, so the crystal may be unstable against one.", "The values with spin–orbit coupling rest on a further run, with no atom moved and the spins started along c. All the others leave it out.", "The hull is built from a list of measured and predicted phases of these elements, in the same method. Most of those were relaxed by a learned potential and then loosely by DFT, which in a few left the potential's cell as it was.", "In our tests the cohesive energies of 22 transition metals missed by 0.4 eV per atom on average, and a compound carries its elements' errors in proportion.", "A label such as Te1 counts that element's sites, in the structure's order.", "Our list of phases has no other structure of this formula, so none was compared.", "r²SCAN can make the volume of a compound of divalent Eu 5% too small.", "Its two gaps alone don't show whether spin–orbit coupling has inverted the bands.", "With spin–orbit coupling a gap in r²SCAN is usually too narrow, unless the bands are inverted, so it needn't be nearer the real one than the gap without.", "r²SCAN can choose the wrong magnetic order, or give one to a crystal that really has none."], "caution": "Some of these results are doubtful; see the notes after them.", "structure": {"cell": {"a": 4.415, "c": 9.727}, "sites": [["Ag", "2c", 0.5, 0, 0], ["Ba", "1a", 0, 0, 0.3666], ["Eu", "1b", 0.5, 0.5, 0.6508], ["Te", "1a", 0, 0, 0.8079], ["Te", "1b", 0.5, 0.5, 0.1936], ["F", "2c", 0.5, 0, 0.5195]], "relaxed_in": "r²SCAN", "before_relaxation": {"source": "a calculated one from the Open Quantum Materials Database", "space_group": "P4mm", "cell": {"a": 4.391, "c": 9.484}, "sites": [["Ag", "2c", 0.5, 0, 0], ["Ba", "1a", 0, 0, 0.3641], ["Eu", "1b", 0.5, 0.5, 0.6426], ["Te", "1a", 0, 0, 0.8081], ["Te", "1b", 0.5, 0.5, 0.201], ["F", "2c", 0.5, 0, 0.5294]]}}, "values": {"formation_energy_eV_per_atom": -2.133, "energy_above_hull_meV_per_atom": 19, "cohesive_energy_eV_per_atom": 4.16, "band_gap_eV": 0.53, "gap_is_direct": false, "least_direct_gap_eV": 0.56, "density_g_per_cm3": 6.99, "volume_Å3_per_atom": 23.7, "magnetic_order": "ferromagnetic", "kind_of_order_is_decided_in_this_method": false, "net_moment_μB_per_formula_unit": 7.0, "formation_energy_with_spin_orbit_eV_per_atom": -2.126, "band_gap_with_spin_orbit_eV": 0.25, "dimensions_of_bonding": 3, "is_polar": true, "nearest_neighbours_Å": {"Eu–F": 2.55, "Ba–F": 2.66, "Ag–Te": 2.89}, "neighbours": {"Ag": "4 Te (2 at 2.89 and 2 at 2.90 Å) and 4 Ag at 3.12 Å [AgTe₄ tetrahedron, angles 99 to 115°]", "Ba": "4 F at 2.66 Å and 4 Te at 3.55 Å [BaF₄Te₄ square antiprism; 1 more Te at 4.29 Å]", "Eu": "4 F at 2.55 Å and 4 Te at 3.48 Å", "Te1": "4 Ag at 2.89 Å and 4 Eu at 3.48 Å", "Te2": "4 Ag at 2.90 Å and 4 Ba at 3.55 Å", "F": "2 Eu at 2.55 Å and 2 Ba at 2.66 Å"}, "lowest_mixture_of_other_formulas": [{"formula": "BaAg2Te2", "space_group": "Pnma", "share_of_atoms": 0.446, "formation_energy_eV_per_atom": -0.93, "structure_is_from": "the Materials Project"}, {"formula": "Eu5F12", "space_group": "I4/m", "share_of_atoms": 0.304, "formation_energy_eV_per_atom": -4.224, "structure_is_from": "our own calculations"}, {"formula": "BaAgTeF", "space_group": "P4/nmm", "share_of_atoms": 0.143, "formation_energy_eV_per_atom": -2.196, "structure_is_from": "the Materials Project"}, {"formula": "EuTe", "space_group": "Fm-3m", "share_of_atoms": 0.071, "formation_energy_eV_per_atom": -1.968, "structure_is_from": "the Materials Project"}, {"formula": "Ag", "share_of_atoms": 0.036}], "energy_above_that_mixture_meV_per_atom": 19}, "notes_on_the_results": {"notes": ["Another state ties with parallel spins, which are shown by convention.", "The lowest orders that were compared lie within 1 meV per magnetic atom of each other, so in this method the crystal would order only below about 10 K, if at all, unless other pairs of spins couple more strongly.", "Through its 4 Te, Ag shares edges with 4 Ag, 2 Ba and 2 Eu, and corners with 4 Ag (Ag–Te–Ag 99°), 4 Ba and 4 Eu. Through its 4 Te and 4 F, Ba shares faces with 4 Ba, edges with 4 Ag and 4 Eu, and corners with 8 Ag and 4 Ba. Through its 4 Te and 4 F, Eu shares faces with 4 Eu, edges with 4 Ag and 4 Ba, and corners with 8 Ag and 4 Eu.", "The formation energy is relative to fcc Ag, bcc Ba, distorted bcc Eu (antiferromagnetic in r²SCAN), trigonal Te and F₂ molecules.", "Going by its formulas, the lowest mixture of competing phases holds more trivalent Eu than the crystal does. r²SCAN binds that ion too weakly, and so puts the crystal too low against that mixture.", "The magnetic order is undecided, since the lowest states are too close to rank with confidence.", "The gap depends on the order: in r²SCAN and on the same k-points, another state, with opposed spins and no net moment, has a gap that is 0.11 eV wider.", "The band gap is indirect, from M to Γ. Both edges of the gap belong to the majority spin. The least direct gap within one spin lies at Γ. r²SCAN puts europium's filled 4f states too high, so the real gap may be much wider than r²SCAN's."]}, "run_times": {"relaxation_and_ground_state": ["The learned potential PET-OMat, first guess at the structure, which DFT may not use (8 atoms): 8 s on 4 vCPUs (AMD EPYC).", "r²SCAN single point, 14 runs (spin-polarised): from 17 s (8 atoms, 75 k-points) to 80 s (16 atoms, 108 k-points) on 4 vCPUs (Intel Xeon), summing to 9.5 min.", "r²SCAN relaxation (8 atoms, 100 k-points, spin-polarised, 5 steps): 39 s on 4 vCPUs (Intel Xeon).", "r²SCAN single point with band energies (8 atoms, 216 k-points, bands at 72 k-points, spin-polarised): 26 s on 16 vCPUs (AMD EPYC).", "r²SCAN single point with band energies, 2 runs (8 atoms, spin-polarised): 21 s (64 k-points, bands at 13 k-points) and 39 s (216 k-points, bands at 9 k-points) on 4 vCPUs (Intel Xeon).", "r²SCAN+SOC single point with band energies (8 atoms, 64 k-points, bands at 13 k-points): 50 s on 4 vCPUs (Intel Xeon).", "r²SCAN+SOC single point with band energies (8 atoms, 64 k-points, with a search for the band edges over many further k-points): 20 s on 16 vCPUs (Intel Xeon).", "Together these used 61 vCPU-minutes."]}}